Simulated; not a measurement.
{"property": "capture of carriers at a defect's level", "host": "4H-SiC", "formula": "SiC", "space_group": "P6_3mc", "defect": "O on a site of C next to P on a site of C", "symbol": "O_C–P_C", "level": "(+3/+2)", "lies_on": "the hexagonal site of C and the quasi-cubic site of C", "series": ["Capture at the levels of O_C–P_C in 4H-SiC", "Capture at the (+3/+2) level of O_C in 4H-SiC, alone and with a neighbouring defect", "Capture at the (+3/+2) level of P_C in 4H-SiC, alone and with a neighbouring defect"], "method": "Every value is calculated by DFT, and not measured, in our plane-wave PAW DFT code. Each is under its method's name: the screened hybrid HSE06; DD-r²SCAN, which is r²SCAN with a share of 1/ε∞ = 0.151 of unscreened exact exchange; the middle-range hybrid HISS; or plain r²SCAN, whose gap is too narrow. The cell has 160 sites, on r²SCAN's lattice, with a shifted 2×2×2 k-mesh and smooth cutoffs centred on 510 eV (HSE06 and HISS) and 540 eV (DD-r²SCAN and r²SCAN). Each charge's start came from a search of many sites, shapes and spins in r²SCAN and HSE06, on an earlier build. HSE06 relaxed those starts. To find two states that a downhill path joins, one charge's structure is then given the other charge and relaxed. Each method relaxed both states at those spins, and followed each along the line through the minima, with closed shells kept unpolarised. Lower electronic states were searched for at both minima's structures, and not at the other points. The points take a looser SCF tolerance than the default, which moved a test's energy by under 0.2 meV. Where the carrier leaves its orbital on the defect, the difference of the two curves is extended as a straight line. Levels have Kumagai and Oba's correction (Phys. Rev. B 89, 195205), and count from that method's own band edges. The ions beyond the cell are added, as a second vibration that a point charge displaces, to the relaxation energies, Huang–Rhys factors, light, barriers and cross-sections. Cross-sections follow Alkauskas, Yan and Van de Walle (Phys. Rev. B 90, 075202), on each method's anharmonic curves. All take HSE06's electron–phonon coupling with the bands within 26 meV of the edge, uncorrected for the cell's charge, and a point charge's Sommerfeld factor at HSE06's harmonic mean mass. That analysis is by our own code. There is no spin–orbit coupling, dispersion term, vibrational entropy or narrowing of the gap by vibrations.", "lab_check": {"result": "This kind missed most of the marks that were set before it was compared with measurements. Only its levels passed. The figures are HSE06's, mostly for Si, Ge and GaN, and no gate oxide or silicon nitride was checked.", "levels": "Passed in HSE06 and DD-r²SCAN, and missed in the other two. 55 of 57 were found, and missed by 0.13 eV on average (10% of the gap), and by up to 0.67. DD-r²SCAN's missed by 0.13, HISS's by 0.18 and r²SCAN's by 0.28. Differences within a host missed by 0.14 eV, which is 90% of their mean size, though those over 0.2 eV had the right sign in 93% of pairs. The only three in oxides (Ga₂O₃ and ZnO) were all about 0.4 eV too shallow (34 to 71% of their depth). HSE06's gaps of GaN and AlN are 8% too narrow, and the other hybrids' 5 to 16% too wide. Oxides' gaps may be further off.", "relaxation_energies": "Missed. 20 were too large by 0.17 eV on average (53% of the measured mean), as an offset and not a factor, and the other hybrids' were larger still. In GaN about 0.07 eV of that comes from how the measured ones are defined. Changes within a host were good to 28%, and those over 0.1 eV had the right sign in 96% of pairs. Ten phonon energies were 37% too low, largely as they leave out the ions beyond the cell.", "light": "Missed. All 16 energies were too low, by 0.45 eV on average (17%; DD-r²SCAN's missed by 12% and HISS's by 11%) and by up to 1.3 in ZnO, though changes over 0.2 eV within a host all had the right sign. Ten widths in GaN were within 11% on average, but their order was unreliable.", "cross_sections": "Missed badly. 30 of 44 got a value. The 16 that release under three times their relaxation energy were off by a median factor of 10, and by up to 10⁵. The other 14 were off by a median factor of about 6,000, and by up to 10¹⁰ or more, nearly all too low, as were all 7 at attractive centres.", "barriers": "Missed. The cross-sections' own had a value for only 11, which missed by 0.02 eV on average, or as much as their size. Of the 16 classical barriers on the curves, 8 were under 0.1 eV, and the rest were 0.12 to 2.3 eV. So a high barrier or a small cross-section here doesn't show that the real capture is slow."}, "known_error": "A random sample, of 69 levels of 25 defects, was repeated in HSE06 in a cell about twice as large, at one k-point. In gaps over 2 eV the levels moved by 0.3% of the gap on average, the relaxation energies by 1.5% of their mean and the barriers by 5% of theirs. In narrower gaps those were 1.3%, 7% and 27%, the last mostly in a few cases. Cross-sections typically moved under twofold, but at worst by over 10⁵ (in Ge). By the later, fuller set of those repeats, about one in nine distances between the minima, and one in seven Huang–Rhys factors, moved by 10% or more. Searching 26 crossings in all coordinates changed their barriers by about 20% of their mean, and lowered 5 by over 0.1 eV. In a small cell, VASP's HSE06 repeated 172 sums of the two relaxation energies to 0.3% of their mean in the wider gaps, and to 0.5% in the narrower. In one more it ended in another electronic state, and was 55% higher. A barrier that rests on an extended curve is rough. Searching 61 defects again, with three times the random moves, found a lower state at 7 of their 183 stable charges (4%).", "definitions": "Q is the mass-weighted distance along the straight line from the higher charge's minimum (x = 0) to the lower's (x = 1). A charge's relaxation energy is its energy at the other's structure above its own minimum. Its phonon energy is from the cell's curvature along Q about that minimum, and its Huang–Rhys factor counts the phonons in its relaxation. A barrier on the curves is the least classical energy at which the two states meet, with the carrier at its band's edge. Tunnelling or a crossing off the line can make a real activation energy far lower, and a repulsive centre's field adds to it. Marcus's is (released − λ)²/4λ, for the mean relaxation energy λ, where the two are within twofold. A capture is inverted if it releases more than the final charge's relaxation energy. Light's energies are vertical ones, between the level and that band's edge. They're given where they lie in the gap and both charges keep the carrier on the defect, and don't show that it glows. A width is at half height, for a Gaussian. It takes one vibration along the line for all those in the cell, and so is narrower than they would give wherever soft and stiff ones both take part. A cross-section is for direct capture by many phonons alone, into one final structure, and is the coefficient over √(3kT/m), with the density-of-states mass. It leaves out capture through excited or hydrogen-like states, other vibrations, Auger capture and light, so a real one can be far larger. The carrier is taken to be in its band, though many oxides trap holes by themselves. A host's atom between the sites, with an empty site beside it, has sometimes just swung aside by about 1 Å, with its bonds whole. A small v is a vacancy.", "notes_with_values_in_HSE06_unless_they_name_another_method": ["Some of these results are doubtful; see the notes after them."], "band_gap_eV": {"HSE06": 3.14, "DD-r²SCAN": 3.5, "HISS": 3.68, "r²SCAN": 2.61}, "level_above_valence_band_eV": {"HSE06": 1.44, "DD-r²SCAN": 1.51, "HISS": 1.73, "r²SCAN": 1.01}, "distance_between_the_minima_u½Å": {"HSE06": 1.52, "DD-r²SCAN": 1.5, "HISS": 1.49, "r²SCAN": 1.51}, "longest_move_of_an_atom_Å": {"HSE06": 0.31, "DD-r²SCAN": 0.3, "HISS": 0.3, "r²SCAN": 0.31}, "part_of_each_relaxation_energy_from_ions_beyond_the_cell_eV": 0.09, "states": [{"charge": 3, "net_spin_μB": 0, "structure_in_HSE06": "One O lies on a 4-fold site of C, with 4 Si at 1.83 to 2.38 Å. One P lies on a 4-fold site of C, with 4 Si at 2.14 to 2.19 Å. Those two atoms are 3.16 Å apart.", "relaxation_energy_eV": {"HSE06": 0.64, "DD-r²SCAN": 0.69, "HISS": 0.75, "r²SCAN": 0.61}, "phonon_energy_meV": {"HSE06": 45, "DD-r²SCAN": 48, "HISS": 51, "r²SCAN": 44}, "Huang_Rhys_factor": {"HSE06": 13.0, "DD-r²SCAN": 13.0, "HISS": 14.0, "r²SCAN": 13.0}}, {"charge": 2, "net_spin_μB": 1, "structure_in_HSE06": "One O lies 0.52 Å from a 4-fold site of C, with 3 Si at 1.75 to 1.84 Å. One P lies on a 4-fold site of C, with 4 Si at 2.15 to 2.20 Å. Those two atoms are 3.23 Å apart.", "relaxation_energy_eV": {"HSE06": 0.47, "DD-r²SCAN": 0.54, "HISS": 0.57, "r²SCAN": 0.47}, "phonon_energy_meV": {"HSE06": 43, "DD-r²SCAN": 46, "HISS": 48, "r²SCAN": 42}, "Huang_Rhys_factor": {"HSE06": 9.8, "DD-r²SCAN": 11.0, "HISS": 11.0, "r²SCAN": 9.7}}], "electron_capture": {"reaction": "O_C–P_C(+3) + e⁻ → O_C–P_C(+2)", "centre": "attractive", "energy_released_eV": {"HSE06": 1.7, "DD-r²SCAN": 1.99, "HISS": 1.95, "r²SCAN": 1.59}, "barrier_on_the_curves_eV": {"HSE06": "not found, as the level stops moving", "DD-r²SCAN": "not found, as the level stops moving", "HISS": "not found, as too few points count", "r²SCAN": "not found, as the level stops moving"}, "Marcus's_barrier_eV": {"HSE06": 0.59, "DD-r²SCAN": 0.78, "HISS": 0.63, "r²SCAN": 0.52}, "emitted_light_eV": {"HSE06": 1.22, "DD-r²SCAN": 1.46, "HISS": 1.38, "r²SCAN": 1.13}, "its_width_at_0_K_eV": {"HSE06": 0.32, "DD-r²SCAN": 0.35, "HISS": 0.36, "r²SCAN": 0.32}, "absorbed_light_that_frees_the_carrier_eV": {"HSE06": 2.34, "DD-r²SCAN": 2.68, "HISS": 2.7, "r²SCAN": 2.2}, "no_cross_section": "The curves give none."}, "hole_capture": {"reaction": "O_C–P_C(+2) + h⁺ → O_C–P_C(+3)", "centre": "repulsive", "energy_released_eV": {"HSE06": 1.44, "DD-r²SCAN": 1.51, "HISS": 1.73, "r²SCAN": 1.01}, "barrier_on_the_curves_eV": {"r²SCAN": 0.07}, "Marcus's_barrier_eV": {"HSE06": 0.35, "DD-r²SCAN": 0.33, "HISS": 0.43, "r²SCAN": 0.1}, "emitted_light_eV": {"HSE06": 0.8, "DD-r²SCAN": 0.82, "HISS": 0.98, "r²SCAN": 0.4}, "its_width_at_0_K_eV": {"HSE06": 0.44, "DD-r²SCAN": 0.46, "HISS": 0.49}, "absorbed_light_that_frees_the_carrier_eV": {"HSE06": 1.92, "DD-r²SCAN": 2.05, "HISS": 2.3, "r²SCAN": 1.48}, "doubts_on_the_cross_section": "A point charge overstates the repulsion of so heavy or weakly screened a carrier.", "direct_multiphonon_cross_section_at_300_K_cm²": {"HSE06": 6.8e-22, "DD-r²SCAN": 7e-22, "HISS": 1.7e-22, "r²SCAN": 3e-20}, "its_range_among_the_hybrids_in_decades": 0.6, "in_HSE06": {"coupling_eV_per_u½Å": 0.027, "coupling_taken_at": "O_C–P_C(+3)", "Sommerfeld_factor_at_300_K": 2.2e-05, "coefficient_at_300_K_cm³_per_s": 6.2e-15, "cross_section_cm²": {"150 K": 1.2e-23, "450 K": 7e-21}, "its_activation_energy_near_300_K_eV": 0.15}}, "agreement_between_methods": {"the_level_lies": {"in the gap's lower half": "HSE06, DD-r²SCAN, HISS and r²SCAN"}, "the_electron's_capture_is": {"inverted": "HSE06, DD-r²SCAN, HISS and r²SCAN"}, "the_hole's_capture_is": {"inverted": "HSE06, DD-r²SCAN, HISS and r²SCAN"}, "range_of_λ_among_the_hybrids_as_percent_of_its_mean": 17}, "atoms_in_HSE06": {"orbital_that_takes_the_carrier": "By Löwdin's projections at x = 0.5 and one k-point, which can make like atoms differ, it has 48% on Si7 (mostly p) and 7% on O1 (mostly s), and 10% on the half of the atoms that is furthest from the defect.", "bonds_and_near_distances_that_change_most_Å_from_+3_to_+2": ["Si3–O1 1.930 → 1.844", "Si2–O1 1.928 → 1.843", "Si1–O1 1.827 → 1.751", "Si8–C2 1.919 → 1.867", "Si9–C1 1.919 → 1.867", "Si10–C3 1.934 → 1.884"], "columns": "atom | place at x = 0, in Å from the defect's middle | move to x = 1, in Å | moments at x = 0 and 1, in μB | Bader charges likewise", "nearest_atoms": ["O1 | 0.86 0.49 1.23 | 0.26 0.15 -0.09 | 0.00 0.08 | -1.69 -1.75", "P1 | -0.86 -0.49 -1.23 | 0.02 0.01 0.05 | 0.00 0.02 | -2.10 -2.11", "Si1 | 0.91 0.53 -0.59 | 0.04 0.03 -0.01 | 0.00 0.03 | 2.86 2.89", "Si2 | 0.71 2.29 1.93 | 0.03 -0.01 -0.02 | 0.00 0.02 | 2.90 2.92", "Si3 | 2.33 -0.53 1.93 | 0.01 0.03 -0.02 | 0.00 0.02 | 2.90 2.92", "Si4 | -2.62 0.51 -0.55 | 0.00 0.00 0.02 | 0.00 0.01 | 2.82 2.81", "Si5 | -0.87 -2.53 -0.55 | 0.00 0.00 0.02 | 0.00 0.01 | 2.82 2.81", "Si6 | -0.85 -0.49 -3.42 | 0.00 0.00 0.04 | 0.00 0.00 | 2.82 2.81", "Si7 | -1.10 -0.64 1.98 | 0.02 0.01 -0.01 | 0.00 0.40 | 2.78 2.28", "C1 | -0.86 -2.32 1.31 | -0.04 -0.05 0.01 | 0.00 0.04 | -2.84 -2.87", "C2 | -2.44 0.41 1.31 | -0.06 -0.01 0.01 | 0.00 0.04 | -2.84 -2.87", "C3 | -0.86 -0.50 3.78 | -0.04 -0.02 0.04 | 0.00 0.04 | -2.84 -2.87", "Si8 | -4.00 -0.51 1.93 | -0.01 0.00 0.00 | 0.00 0.03 | 2.86 2.88", "Si9 | -2.44 -3.21 1.93 | 0.00 -0.01 0.00 | 0.00 0.03 | 2.86 2.88", "Si10 | -2.43 -1.41 4.44 | 0.00 0.00 0.00 | 0.00 0.03 | 2.84 2.86"]}, "curves_in_HSE06": {"columns": "x | Q in u½Å | the cell's energy in eV above its own minimum, of O_C–P_C(+3) | of O_C–P_C(+2). Brackets mark a point that the curve leaves out, as one charge's electrons are changing their state there or before it, and a dash one that wasn't obtained.", "points": ["-2.06 | -3.13 | 2.642 | –", "-1.54 | -2.34 | 1.416 | (2.011)", "-1.02 | -1.55 | 0.606 | 1.265", "-0.50 | -0.76 | 0.143 | 0.748", "0.00 | 0.00 | 0.000 | 0.386", "0.25 | 0.38 | 0.035 | 0.236", "0.50 | 0.76 | 0.140 | 0.113", "0.75 | 1.14 | 0.312 | 0.030", "1.00 | 1.52 | 0.549 | 0.000", "1.55 | 2.35 | 1.283 | 0.162", "2.04 | 3.11 | 2.190 | 0.610", "2.56 | 3.90 | 3.373 | 1.404", "3.11 | 4.73 | 4.869 | 2.607"]}, "host_crystal": {"primitive_cell_Å": ["3.0779 0.0000 0.0000", "-1.5390 2.6655 0.0000", "0.0000 0.0000 10.0772"], "supercell_matrix": [[0, 4, 0], [2, -1, -1], [-5, -2, 0]], "nearest_image_Å": 12.3, "means_over_directions_in_r²SCAN": {"optical_permittivity": 6.64, "static_permittivity": 10.0, "mean_longitudinal_optical_phonon_meV": 121}, "masses_of_one_band_and_valley_in_HSE06": {"electron": {"density_of_states": 0.35, "harmonic_mean": 0.34}, "hole": {"density_of_states": 1.6, "harmonic_mean": 0.68}}}, "notes_on_the_results": {"notes_with_values_in_HSE06_unless_they_name_another_method": ["O_C–P_C(+2) is never the lowest charge (a negative U), by at least 0.17 eV: +3 and +1 are equal at 1.27 eV from the valence band's edge, though their lowest states and its own aren't all on one kind of site.", "In the search for starts this pair at +3 and +2 lay above its separated parts at every Fermi level, so there it isn't bound, and would last only while they can't move.", "In HSE06, DD-r²SCAN and r²SCAN the level stops moving along the line before it reaches the conduction band. An excited state, which an extended curve may follow, or other motions could still take it there, so this doesn't show that electrons are captured slowly."]}, "run_times": ["HSE06 relaxation and search for lower electronic states in our DFT code, 3 runs (160 atoms): 26 to 29 s each on one H100.", "HSE06 in our DFT code: both charges' relaxations, the points of both curves, and the searches for lower electronic states (160 atoms): 206 s on one H100.", "HSE06 relaxation of the perfect supercell, and band edges in the primitive cell, in our DFT code (160 atoms): 17 s on one H200.", "HSE06 electron–phonon couplings with the band edges in our DFT code (160 atoms): 140 s on one H100.", "DD-r²SCAN in our DFT code: both charges' relaxations, the points of both curves, and the searches for lower electronic states (160 atoms): 324 s on one H100.", "DD-r²SCAN relaxation of the perfect supercell, and band edges in the primitive cell, in our DFT code (160 atoms): 22 s on one H200.", "HISS in our DFT code: both charges' relaxations, the points of both curves, and the searches for lower electronic states (160 atoms): 257 s on one H100.", "HISS relaxation of the perfect supercell, and band edges in the primitive cell, in our DFT code (160 atoms): 24 s on one H200.", "r²SCAN in our DFT code: both charges' relaxations, the points of both curves, and the searches for lower electronic states (160 atoms): 1,370 s on 32 vCPUs (Intel Xeon 6975P-C).", "r²SCAN relaxation of the perfect supercell, and band edges in the primitive cell, in our DFT code (160 atoms): 27 s on 32 vCPUs (AMD EPYC)."]}